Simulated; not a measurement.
{"formula": "Ba8IrPd3", "space_group": "C222", "property": "relaxed structure and formation energy", "method": {"name": "r²SCAN", "program": "our DFT code", "known_error": "On alloys and other crystals with few anions or none in our tests, it missed measured formation enthalpies by 0.05 eV per atom and volumes by 1.5% on average. Its competing phases and elements may have used any of our builds. Put on one zero, their energies agreed within 0.13 meV per atom in nine of ten, but about one magnetic run in fifty ended in another state."}, "notes": ["A learned potential took the relaxation's first steps, and DFT finished it. No distortion of lower symmetry was looked for, except any that an order of spins or orbitals brings, so the crystal may be unstable against one.", "The values with spin–orbit coupling rest on a further run, with no atom moved. All the others leave it out. In our tests on six compounds, our DFT code and VASP differed by 0.01 eV per atom on average in the coupling's effect on the formation energy.", "The hull is built from a list of measured and predicted phases of these elements, in the same method. Most of those were relaxed by a learned potential and then loosely by DFT, which in a few left the potential's cell as it was.", "In our tests the cohesive energies of 22 transition metals missed by 0.4 eV per atom on average, and a compound carries its elements' errors in proportion.", "The states at the Fermi level are averaged over about 0.1 eV.", "A label such as Ba1 counts that element's sites, in the structure's order.", "The formation energy is relative to bcc Ba, fcc Ir and fcc Pd (ferromagnetic in r²SCAN, unlike the real metal; the moments lower that metal by about 10 meV per Pd atom).", "Our list of phases has no other structure of this formula, so none was compared."], "structure": {"cell": {"a": 9.061, "b": 13.179, "c": 9.105}, "sites": [["Ba", "4g", 0, 0.2309, 0], ["Ba", "4h", 0, 0.2412, 0.5], ["Ba", "8l", 0.2328, 0.0101, 0.2404], ["Ir", "2a", 0, 0, 0], ["Pd", "2d", 0, 0, 0.5], ["Pd", "4k", 0.25, 0.25, 0.2542]], "relaxed_in": "r²SCAN", "before_relaxation": {"source": "a calculated one from the Alexandria database", "space_group": "C222", "cell": {"a": 9.107, "b": 13.197, "c": 9.189}, "sites": [["Ba", "4g", 0, 0.2333, 0], ["Ba", "4h", 0, 0.242, 0.5], ["Ba", "8l", 0.2349, 0.0077, 0.2412], ["Ir", "2a", 0, 0, 0], ["Pd", "2d", 0, 0, 0.5], ["Pd", "4k", 0.25, 0.25, 0.2539]]}}, "values": {"formation_energy_eV_per_atom": -0.39, "energy_above_hull_meV_per_atom": 15, "cohesive_energy_eV_per_atom": 3.37, "band_gap_eV": 0.0, "states_at_fermi_level_per_eV_per_atom": 0.57, "unenhanced_sommerfeld_coefficient_mJ_per_K2_per_mol_of_atoms": 1.35, "density_g_per_cm3": 4.92, "volume_Å3_per_atom": 45.3, "magnetic_order": "none", "formation_energy_with_spin_orbit_eV_per_atom": -0.376, "band_gap_with_spin_orbit_eV": 0.0, "states_at_fermi_level_with_spin_orbit_per_eV_per_atom": 0.57, "dimensions_of_bonding": 3, "is_polar": false, "nearest_neighbours_Å": {"Ba–Ir": 3.04, "Ba–Pd": 3.17}, "neighbours": {"Ba1": "1 Ir at 3.04 Å and 2 Pd at 3.25 Å", "Ba2": "3 Pd (1 at 3.18 and 2 at 3.19 Å)", "Ba3": "1 Ir at 3.04 Å and 2 Pd at 3.17 Å", "Ir": "6 Ba at 3.04 Å [octahedron]", "Pd1": "6 Ba (4 at 3.17 and 2 at 3.18 Å) [octahedron, angles 84 to 97°]", "Pd2": "6 Ba (2 at 3.17, 2 at 3.19 and 2 at 3.25 Å) [octahedron, angles 82 to 96°]"}, "lowest_mixture_of_other_formulas": [{"formula": "Ba2Pd", "space_group": "R3m", "share_of_atoms": 0.75, "formation_energy_eV_per_atom": -0.452, "structure_is_from": "OQMD"}, {"formula": "Ba8Ir7", "space_group": "P-6m2", "share_of_atoms": 0.125, "formation_energy_eV_per_atom": -0.312, "structure_is_from": "our own calculations"}, {"formula": "Ba4Ir", "space_group": "Cmmm", "share_of_atoms": 0.125, "formation_energy_eV_per_atom": -0.211, "structure_is_from": "OQMD"}], "energy_above_that_mixture_meV_per_atom": 15}, "notes_on_the_results": {"notes": ["The relaxed crystal is itself among the listed phases, one from Alexandria.", "No lower state came from starting with parallel spins."]}, "run_times": {"relaxation_and_ground_state": ["The learned potential PET-MAD, first guess at the structure, which DFT may not use (12 atoms): 13 s on 4 vCPUs (AMD EPYC).", "Our DFT code, r²SCAN single point, 4 runs (12 atoms): from 27 s (60 k-points, light settings) to 2.5 min (60 k-points, spin-polarised, light settings) on 4 vCPUs (AMD EPYC), summing to 4.8 min.", "Our DFT code, r²SCAN relaxation, 2 runs (12 atoms): 19 s (72 k-points, 5 steps) and 20 s (180 k-points, 2 steps) on 16 vCPUs (AMD EPYC).", "Our DFT code, r²SCAN single point with band energies (12 atoms, 90 k-points, bands at 78 k-points): 31 s on 16 vCPUs (AMD EPYC).", "Our DFT code, r²SCAN single point with density of states (12 atoms, 48 k-points, 384-point k-mesh for the density of states): 23 s on 16 vCPUs (AMD EPYC).", "Our DFT code, r²SCAN+SOC single point with density of states (12 atoms, 48 k-points, 384-point k-mesh for the density of states): 95 s on 16 vCPUs (AMD EPYC).", "Together these used 70 vCPU-minutes."]}}